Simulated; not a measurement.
{"formula": "SrPd4Sn12", "space_group": "Im-3", "property": "optical response and colour of a metal", "method": {"name": "r²SCAN", "program": "dft", "known_error": "In our tests on 21 metals, its reflectance near 633 nm missed the measured one by 4 percentage points in the median, but by 19 to 28 in copper, TiN and AuAl₂, and in an earlier test by 38 in VN."}, "notes": ["The spectrum is that of independent particles, without local fields or spin–orbit coupling. The free electrons' damping isn't calculated, but taken as 0.1 eV. The transitions between bands are smeared by 0.1 eV, and their lifetimes, which would smooth peaks and dips, are left out.", "A reflectance is a flat surface's at normal incidence, and the colour is that of its mirror reflection in daylight. They and ε are means over polarisations. The film is free-standing and has that mean ε, and the sunlight is AM1.5G. The sphere is far smaller than the wavelength, and a value for a range is a mean over photon energy. The dip is the lowest clear local minimum from 390 to 750 nm, and its place is only rough.", "The lowest plasmon is taken as the first energy at which ε₁ rises through zero with an ε₂ under 2, or under 5 if that zero is sharp. The strongest peak of energy loss can lie far higher. Over 8 eV ε₁ often grazes zero, so the plasmon can be many eV wide, and another zero could have counted. Its energy hasn't been tested against measurement.", "The remaining notes are on the crystal's structure and ground state.", "r²SCAN puts grey tin, the reference for Sn, about 0.1 eV per atom too far below white tin, the metal (against the real difference in Mehl et al., arXiv:2010.07168). So a metal's formation energy can be about 0.1 eV too high for each Sn atom, as our fit to measured intermetallics also finds, with a wide scatter. That changes its energy above the hull only where elemental Sn is a competing phase."], "structure": {"cell": {"a": 9.481}, "sites": [["Sr", "2a", 0, 0, 0], ["Pd", "8c", 0.25, 0.25, 0.25], ["Sn", "24g", 0, 0.1604, 0.3455]], "relaxed_in": "r²SCAN", "starting_structure": "a calculated one from the Alexandria database"}, "values": {"unscreened_plasma_energy_of_free_electrons_eV": 3.22, "lowest_plasmon_eV": 13.13, "interband_onset_eV": null, "reflectance_percent": {"450 nm": 66, "550 nm": 67, "633 nm": 64, "650 nm": 63}, "permittivity_at_633_nm": {"ε1": -7.3, "ε2": 26}, "dip_in_reflectance": {"wavelength_nm": 650, "reflectance_percent": 63}, "interband_ε2": {"0.5 eV": 143, "0.75 eV": 88, "1 eV": 57, "1.25 eV": 43, "1.5 eV": 29, "2 eV": 27, "3 eV": 12, "5 eV": 4.8}, "plasmonic_quality_−ε1/ε2_at_633_nm": 0.28, "colour_CIELAB": {"L*": 85, "a*": -3, "b*": 1, "C*": 3}, "sunlight_absorbed_by_an_opaque_piece_percent": 30, "daylight_through_a_10_nm_film_percent": 17, "absorption_of_a_small_sphere_in_water_um2_per_um3": {"400 to 700 nm": 13, "700 to 1350 nm": 3.7}, "mean_interband_ε2_from_800_to_2500_nm": 66}, "ground_state": {"method": "r²SCAN", "program": "dft", "energy_above_hull_meV_per_atom": 32, "magnetic_order": "none"}, "notes_on_the_results": {"notes": ["With the transitions between bands, the lowest plasmon lies at 13.13 eV, where the mean ε₁ rises through zero and ε₂, with the free electrons' part, is 0.69.", "The mean ε₂ of the transitions between bands is already over 1 at 0.3 eV, the lowest energy that is looked at, so no onset is given. A clear window, in which it stays under 1 just above the plasmon, is looked for only where the plasmon lies under 5 eV.", "The absorption of a small sphere of it in water has no strong, clear peak between 0.5 and 5 eV, but rises to 106 μm² per μm³ by 5 eV. The sphere's plasmon needs ε₁ near −3.5 and a small ε₂."]}, "run_times": {"this_property": ["r²SCAN single point with independent-particle optics (17 atoms, 6×6×6 k-mesh, 271 bands, k·p interpolation between the k-points): 3.3 min on 4 vCPUs (Intel Xeon)."]}}